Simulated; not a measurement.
{"series": "Cu in place of Al at the interfaces of NiAl (CsCl type)", "what_changes": "the other material or the faces that meet", "about": "These values are gathered from the members' own records, and the series may have further members that aren't given here. A pair of members is compared in the methods that have both. The methods disagree on it if two put it in opposite orders, each by more than any stated margin, and it's otherwise too close to tell if one is within that margin. Signs are counted likewise. A percentage is null where the mean size is within the margin. Agreement between methods doesn't show that they're right.", "quantities": [{"quantity": "segregation energy, in eV: the guest's lowest form at the interface less its lowest in the bulk, so negative where it's bound", "methods_and_checks": [{"for": ["coincidence interface of NiAl(110) with two sheets of graphene"], "about": "r²SCAN+rVV10 relaxations, from a learned potential's search, with the other methods as single points on those structures, scaled to their own lattices. They're at 0 K, with one guest in a small periodic cell. A guest is kept to its named sort of site, in the bulk too, though it may prefer another. In our tests on 6 cases at interfaces, twice the area moved the lowest segregation energy by 0.04 eV on average (8% of the mean size, and at most 0.11 eV), and the change in the work of separation by 0.07 eV on average (8% of the mean size, and at most 0.18 eV). Harder searches on other potentials found a form over 0.05 eV lower, in the bulk or at the interface, in none of 20 random cases, and on the faces in 4 of 20. None of those tests had a compound wire or SiO2. Too few measurements could be compared to pass or fail our segregation energies at interfaces. Against the only one, a loosely measured enthalpy at Al's interface with Al₂O₃, r²SCAN bound the guest too weakly, by 57% of the measured size."}, {"for": ["coincidence interface of NiAl(110) with Si-terminated 3C-SiC(111)", "coincidence interface of NiAl(110) with Ru(0001)", "coincidence interface of NiAl(110) with bcc Ta(110)", "coincidence interface of NiAl(110) with N-terminated wurtzite AlN(000-1)", "coincidence interface of NiAl(110) with Ta-terminated WC-type TaN(0001)", "coincidence interface of NiAl(110) with O-terminated α-quartz SiO2(0001)"], "about": "r²SCAN relaxations, from a learned potential's search, with the other methods as single points on those structures, scaled to their own lattices. They're at 0 K, with one guest in a small periodic cell. A guest is kept to its named sort of site, in the bulk too, though it may prefer another. In our tests on 6 cases at interfaces, twice the area moved the lowest segregation energy by 0.04 eV on average (8% of the mean size, and at most 0.11 eV), and the change in the work of separation by 0.07 eV on average (8% of the mean size, and at most 0.18 eV). Harder searches on other potentials found a form over 0.05 eV lower, in the bulk or at the interface, in none of 20 random cases, and on the faces in 4 of 20. None of those tests had a compound wire or SiO2. Too few measurements could be compared to pass or fail our segregation energies at interfaces. Against the only one, a loosely measured enthalpy at Al's interface with Al₂O₃, r²SCAN bound the guest too weakly, by 57% of the measured size."}], "members": [{"member": "coincidence interface of NiAl(110) with two sheets of graphene", "r²SCAN+rVV10": 0.15, "rev-vdW-DF2": 0.16, "RPBE+D4": 0.18}, {"member": "coincidence interface of NiAl(110) with Si-terminated 3C-SiC(111)", "r²SCAN": -0.29, "PBEsol": -0.26, "RPBE": -0.24}, {"member": "coincidence interface of NiAl(110) with Ru(0001)", "r²SCAN": -0.11, "PBEsol": -0.12, "RPBE": -0.1}, {"member": "coincidence interface of NiAl(110) with bcc Ta(110)", "r²SCAN": -0.1, "PBEsol": -0.11, "RPBE": -0.07}, {"member": "coincidence interface of NiAl(110) with N-terminated wurtzite AlN(000-1)", "note": "The clean interface already has Ni on a site of the crystal's Al (2.8 Å from the plane). Sites here are named by their atoms in the clean cell. So a guest or vacancy in such an atom's place is really on the other sublattice, and its binding includes that antisite's removal, while the other element in its place restores the crystal's order.", "r²SCAN": -0.32, "PBEsol": -0.29, "RPBE": -0.29}, {"member": "coincidence interface of NiAl(110) with Ta-terminated WC-type TaN(0001)", "r²SCAN": -0.54, "PBEsol": -0.53, "RPBE": -0.47}, {"member": "coincidence interface of NiAl(110) with O-terminated α-quartz SiO2(0001)", "note": "The clean interface already has Ni on sites of the crystal's Al (1.3 to 1.6 Å from the plane). Sites here are named by their atoms in the clean cell. So a guest or vacancy in such an atom's place is really on the other sublattice, and its binding includes that antisite's removal, while the other element in its place restores the crystal's order.", "r²SCAN": -0.16, "PBEsol": -0.11, "RPBE": -0.17}], "agreement": {"margin": 0.05, "all methods": {"on_each_member's_sign": {"agree": 7, "disagree": 0}, "on_each_pair's_order": {"agree": 11, "disagree": 0, "too_close_to_tell": 4}}, "PBEsol against r²SCAN": {"on_each_member's_sign": {"agree": 6, "disagree": 0}, "on_each_pair's_order": {"agree": 11, "disagree": 0, "too_close_to_tell": 4}, "mean_difference": 0.0167, "mean_absolute_difference_as_percent_of_the_mean_size": 9.2, "mean_absolute_difference_in_changes_between_members_as_percent_of_their_mean_size": 14.9}, "RPBE against r²SCAN": {"on_each_member's_sign": {"agree": 6, "disagree": 0}, "on_each_pair's_order": {"agree": 12, "disagree": 0, "too_close_to_tell": 3}, "mean_difference": 0.03, "mean_absolute_difference_as_percent_of_the_mean_size": 13.2, "mean_absolute_difference_in_changes_between_members_as_percent_of_their_mean_size": 17.6}}}, {"quantity": "change in the ideal work of separation, in eV for each guest, when the interface is parted into two free faces, with the guest on the face of the wire", "methods_and_checks": [{"for": ["coincidence interface of NiAl(110) with two sheets of graphene"], "about": "r²SCAN+rVV10 relaxations, from a learned potential's search, with the other methods as single points on those structures, scaled to their own lattices. They're at 0 K, with one guest in a small periodic cell. A guest is kept to its named sort of site, in the bulk too, though it may prefer another. In our tests on 6 cases at interfaces, twice the area moved the lowest segregation energy by 0.04 eV on average (8% of the mean size, and at most 0.11 eV), and the change in the work of separation by 0.07 eV on average (8% of the mean size, and at most 0.18 eV). Harder searches on other potentials found a form over 0.05 eV lower, in the bulk or at the interface, in none of 20 random cases, and on the faces in 4 of 20. None of those tests had a compound wire or SiO2. This sort missed its lab check, of the sign of a guest's effect on adhesion. With the guest in the lowest form that counted on either face, r²SCAN (in some cases r²SCAN+rVV10) had the right sign in 12 of 13 cases where it lowers a measured adhesion, and in 6 of 11 where it raises one (3 of 11 before we found values on oxides' faces unsound, and stopped counting them). With the guest kept on the wire's face those were 9 of 13 and 9 of 11. Most of the measurements are loose, and a bare face can be far more reactive than a real one."}, {"for": ["coincidence interface of NiAl(110) with Si-terminated 3C-SiC(111)", "coincidence interface of NiAl(110) with Ru(0001)", "coincidence interface of NiAl(110) with bcc Ta(110)", "coincidence interface of NiAl(110) with N-terminated wurtzite AlN(000-1)", "coincidence interface of NiAl(110) with Ta-terminated WC-type TaN(0001)", "coincidence interface of NiAl(110) with O-terminated α-quartz SiO2(0001)"], "about": "r²SCAN relaxations, from a learned potential's search, with the other methods as single points on those structures, scaled to their own lattices. They're at 0 K, with one guest in a small periodic cell. A guest is kept to its named sort of site, in the bulk too, though it may prefer another. In our tests on 6 cases at interfaces, twice the area moved the lowest segregation energy by 0.04 eV on average (8% of the mean size, and at most 0.11 eV), and the change in the work of separation by 0.07 eV on average (8% of the mean size, and at most 0.18 eV). Harder searches on other potentials found a form over 0.05 eV lower, in the bulk or at the interface, in none of 20 random cases, and on the faces in 4 of 20. None of those tests had a compound wire or SiO2. This sort missed its lab check, of the sign of a guest's effect on adhesion. With the guest in the lowest form that counted on either face, r²SCAN (in some cases r²SCAN+rVV10) had the right sign in 12 of 13 cases where it lowers a measured adhesion, and in 6 of 11 where it raises one (3 of 11 before we found values on oxides' faces unsound, and stopped counting them). With the guest kept on the wire's face those were 9 of 13 and 9 of 11. Most of the measurements are loose, and a bare face can be far more reactive than a real one."}], "members": [{"member": "coincidence interface of NiAl(110) with two sheets of graphene", "r²SCAN+rVV10": -0.01, "rev-vdW-DF2": -0.01, "RPBE+D4": -0.02}, {"member": "coincidence interface of NiAl(110) with Si-terminated 3C-SiC(111)", "note": "In r²SCAN, PBEsol and RPBE, on the faces, the cell without the guest is magnetic, and the guest can change its moments. ", "r²SCAN": 0.39, "PBEsol": 0.36, "RPBE": 0.35}, {"member": "coincidence interface of NiAl(110) with Ru(0001)", "note": "The clean NiAl parts more easily within itself, so this isn't where the joint would break, and its own atoms may also gain by staying on the other face.", "r²SCAN": 0.22, "PBEsol": 0.23, "RPBE": 0.21}, {"member": "coincidence interface of NiAl(110) with bcc Ta(110)", "note": "The clean NiAl parts more easily within itself, so this isn't where the joint would break, and its own atoms may also gain by staying on the other face.", "r²SCAN": 0.22, "PBEsol": 0.22, "RPBE": 0.19}, {"member": "coincidence interface of NiAl(110) with N-terminated wurtzite AlN(000-1)", "note": "In r²SCAN, PBEsol and RPBE, on the faces, the cell without the guest is magnetic, and the guest can change its moments. The clean NiAl parts more easily within itself, so this isn't where the joint would break, and its own atoms may also gain by staying on the other face. The clean interface already has Ni on a site of the crystal's Al (2.8 Å from the plane). Sites here are named by their atoms in the clean cell. So a guest or vacancy in such an atom's place is really on the other sublattice, and its binding includes that antisite's removal, while the other element in its place restores the crystal's order.", "r²SCAN": -0.08, "PBEsol": -0.06, "RPBE": -0.22}, {"member": "coincidence interface of NiAl(110) with Ta-terminated WC-type TaN(0001)", "note": "In r²SCAN, on the faces, the cell without the guest is magnetic, which may be an artefact. The clean NiAl parts more easily within itself, so this isn't where the joint would break, and its own atoms may also gain by staying on the other face.", "r²SCAN": 0.66, "PBEsol": 0.65, "RPBE": 0.6}, {"member": "coincidence interface of NiAl(110) with O-terminated α-quartz SiO2(0001)", "note": "In r²SCAN, PBEsol and RPBE, on the faces, the cell without the guest is magnetic, and the guest can change its moments. The clean NiAl parts more easily within itself, so this isn't where the joint would break, and its own atoms may also gain by staying on the other face. So its faces are metastable, and the value of a guest that disturbs them is unsure by up to about 1.0 eV. The bare oxygen-rich face is far more reactive than a real one, and the lowest way of pairing its oxygens wasn't searched for. The clean interface already has Ni on sites of the crystal's Al (1.3 to 1.6 Å from the plane). Sites here are named by their atoms in the clean cell. So a guest or vacancy in such an atom's place is really on the other sublattice, and its binding includes that antisite's removal, while the other element in its place restores the crystal's order.", "r²SCAN": -1.04, "PBEsol": -0.97, "RPBE": -1.03}], "agreement": {"margin": 0.05, "all methods": {"on_each_member's_sign": {"agree": 6, "disagree": 0, "too_close_to_tell": 1}, "on_each_pair's_order": {"agree": 14, "disagree": 0, "too_close_to_tell": 1}}, "PBEsol against r²SCAN": {"on_each_member's_sign": {"agree": 6, "disagree": 0}, "on_each_pair's_order": {"agree": 14, "disagree": 0, "too_close_to_tell": 1}, "mean_difference": 0.01, "mean_absolute_difference_as_percent_of_the_mean_size": 5.4, "mean_absolute_difference_in_changes_between_members_as_percent_of_their_mean_size": 6.1}, "RPBE against r²SCAN": {"on_each_member's_sign": {"agree": 6, "disagree": 0}, "on_each_pair's_order": {"agree": 14, "disagree": 0, "too_close_to_tell": 1}, "mean_difference": -0.045, "mean_absolute_difference_as_percent_of_the_mean_size": 11.1, "mean_absolute_difference_in_changes_between_members_as_percent_of_their_mean_size": 9.2}}}, {"quantity": "change in the ideal work of separation, in eV for each guest, when the interface is parted into two free faces, with the guest on the face of the other material", "methods_and_checks": ["r²SCAN relaxations, from a learned potential's search, with the other methods as single points on those structures, scaled to their own lattices. They're at 0 K, with one guest in a small periodic cell. A guest is kept to its named sort of site, in the bulk too, though it may prefer another. In our tests on 6 cases at interfaces, twice the area moved the lowest segregation energy by 0.04 eV on average (8% of the mean size, and at most 0.11 eV), and the change in the work of separation by 0.07 eV on average (8% of the mean size, and at most 0.18 eV). Harder searches on other potentials found a form over 0.05 eV lower, in the bulk or at the interface, in none of 20 random cases, and on the faces in 4 of 20. None of those tests had a compound wire or SiO2. This sort missed its lab check, of the sign of a guest's effect on adhesion. With the guest in the lowest form that counted on either face, r²SCAN (in some cases r²SCAN+rVV10) had the right sign in 12 of 13 cases where it lowers a measured adhesion, and in 6 of 11 where it raises one (3 of 11 before we found values on oxides' faces unsound, and stopped counting them). With the guest kept on the wire's face those were 9 of 13 and 9 of 11. Most of the measurements are loose, and a bare face can be far more reactive than a real one."], "members": [{"member": "coincidence interface of NiAl(110) with Si-terminated 3C-SiC(111)", "note": "In r²SCAN, PBEsol and RPBE, on the faces, the cell without the guest is magnetic, and the guest can change its moments. ", "r²SCAN": 2.11, "PBEsol": 1.9, "RPBE": 1.38}, {"member": "coincidence interface of NiAl(110) with bcc Ta(110)", "note": "The clean NiAl parts more easily within itself, so this isn't where the joint would break, and its own atoms may also gain by staying on the other face.", "r²SCAN": 1.53, "PBEsol": 1.66, "RPBE": 1.0}, {"member": "coincidence interface of NiAl(110) with Ta-terminated WC-type TaN(0001)", "note": "In r²SCAN, on the faces, the cell without the guest is magnetic, which may be an artefact. The clean NiAl parts more easily within itself, so this isn't where the joint would break, and its own atoms may also gain by staying on the other face.", "r²SCAN": 1.85, "PBEsol": 1.96, "RPBE": 1.26}], "agreement": {"margin": 0.05, "all methods": {"on_each_member's_sign": {"agree": 3, "disagree": 0}, "on_each_pair's_order": {"agree": 2, "disagree": 1}}, "PBEsol against r²SCAN": {"on_each_member's_sign": {"agree": 3, "disagree": 0}, "on_each_pair's_order": {"agree": 2, "disagree": 1}, "mean_difference": 0.01, "mean_absolute_difference_as_percent_of_the_mean_size": 8.2, "mean_absolute_difference_in_changes_between_members_as_percent_of_their_mean_size": 58.6}, "RPBE against r²SCAN": {"on_each_member's_sign": {"agree": 3, "disagree": 0}, "on_each_pair's_order": {"agree": 3, "disagree": 0}, "mean_difference": -0.617, "mean_absolute_difference_as_percent_of_the_mean_size": 33.7, "mean_absolute_difference_in_changes_between_members_as_percent_of_their_mean_size": 34.5}}}]}